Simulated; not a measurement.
{"formula": "Sc5Si3", "space_group": "P6_3/mcm", "property": "relaxed structure and ground state", "method": {"name": "RPBE", "program": "dft", "in_general": "The crystal is relaxed with density functional theory in a plane-wave PAW code, using RPBE, a GGA functional, with spin. DFT starts from a learned potential's guess (PET-MAD or PET-OMat) where that lies near the starting structure, and from the starting structure too where the guess goes far. A few collinear magnetic orders are tried wherever a moment survives, and the relaxation keeps the starting symmetry unless such an order lowers it. All this is at 0 K, for perfectly ordered crystals, without zero-point energy, spin–orbit coupling, a Hubbard U or long-range dispersion forces."}, "structure": {"cell": {"a": 7.956, "c": 5.889}, "sites": [["Sc", "4d", "1/3", "2/3", 0], ["Sc", "6g", 0.2425, 0, 0.25], ["Si", "6g", 0.6052, 0, 0.25]], "relaxed_in": "RPBE", "starting_structure": "a calculated one from the Materials Project", "before_relaxation": {"space_group": "P6_3/mcm", "cell": {"a": 7.895, "c": 5.845}, "sites": [["Sc", "4d", "1/3", "2/3", 0], ["Sc", "6g", 0.2415, 0, 0.25], ["Si", "6g", 0.6053, 0, 0.25]]}}, "values": {"volume_Å3_per_atom": 20.18, "density_g_per_cm3": 3.18, "formation_energy_eV_per_atom": -0.744, "band_gap_eV": 0.0, "magnetic_order": "none"}, "notes_on_the_results": {"notes": ["Relaxed Sc₅Si₃: space group P6_3/mcm, 16 atoms in the primitive cell, 20.18 Å³ per atom, 3.18 g/cm³", "Neighbours: Sc1 has 6 Si at 2.85 Å and 8 Sc (2 at 2.94 and 6 at 3.41 Å). Sc2 has 5 Si (2 at 2.74, 1 at 2.89 and 2 at 3.18 Å) and 10 Sc (2 at 3.34, 4 at 3.41 and 4 at 3.52 Å). Si has 9 Sc at 2.74 to 3.18 Å. The shortest Si–Si distance is 3.39 Å.", "Formation energy: −0.744 eV per atom, from hcp Sc (space group P6_3/mmc, ferromagnetic in RPBE, unlike the real metal) and Si (space group Fd-3m).", "Magnetism: no moments. No lower state came from starting with parallel or opposed spins.", "Band gap (RPBE): none, so it is a metal. The density of states at the Fermi level, averaged over about 0.1 eV, is 0.71 per eV per atom."]}, "run_times": {"this_calculation": ["RPBE single point, 10 runs (16 atoms): from 7 s (6×6×6 k-mesh, light settings) to 20 s (150 k-points, spin-polarised, light settings) on 4 vCPUs, summing to 2.2 min.", "RPBE single point, 3 runs (spin-polarised, light settings): from 10 s to 33 s (both of those: 16 atoms, 150 k-points) on 16 vCPUs, summing to 65 s.", "RPBE relaxation (16 atoms, 175 k-points, 6 steps): 17 s on 16 vCPUs (Intel Xeon).", "RPBE single point with band energies (16 atoms, 175 k-points, bands at 92 k-points): 8 s on 16 vCPUs (AMD EPYC).", "Together these used 33 vCPU-minutes."]}}